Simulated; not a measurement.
{"formula": "C21H16O2S", "space_group": "P1", "property": "effective masses", "method": {"name": "r²SCAN+rVV10 without spin–orbit coupling or phonons, as the bare bands' conductivity masses, averaged over each edge's carriers at 300 K", "program": "The DFT code and BoltzTraP2 26.3.1"}, "notes": ["A carrier's mass is the harmonic mean over directions.", "The distance to the next band is the least at one k-point, among the states within 0.1 eV of the edge.", "A density-of-states mass gives the effective density of states at 300 K, and can lie under the conductivity mass where a band isn't parabolic.", "Values are capped at 50 mₑ. A heavier mass is only rough, and the interpolation's noise can make it far too light.", "Coordinates of k are in the reciprocal axes of the conventional cell.", "The remaining notes are on the crystal's structure and ground state.", "In a crystal of molecules, the gap in r²SCAN+rVV10 was typically 35 to 45% narrower than by G₀W₀ in our tests."], "structure": {"cell": {"a": 8.418, "b": 8.873, "c": 11.23, "alpha": 76.35, "beta": 81.1, "gamma": 74.92}, "sites": [["C", "1a", 0, 0, 0], ["C", "1a", -0.0101, 0.2324, 0.3469], ["C", "1a", 0.0132, 0.641, 0.395], ["C", "1a", 0.0279, 0.4359, 0.8679], ["C", "1a", 0.0605, 0.4812, 0.4561], ["C", "1a", 0.1119, 0.8967, 0.8049], ["C", "1a", 0.1125, 0.7181, 0.2864], ["C", "1a", 0.1494, 0.2776, 0.2918], ["C", "1a", 0.1554, 0.629, 0.6996], ["C", "1a", 0.1605, 0.4736, 0.7687], ["C", "1a", 0.2477, 0.6646, 0.976], ["C", "1a", 0.2508, 0.7854, 0.8726], ["C", "1a", 0.2741, 0.6577, 0.6009], ["C", "1a", 0.2789, 0.1458, 0.245], ["C", "1a", 0.2931, 0.3521, 0.7396], ["C", "1a", 0.3006, 0.1396, 0.1204], ["C", "1a", 0.3645, 0.9442, 0.705], ["C", "1a", 0.3714, 0.0237, 0.3278], ["C", "1a", 0.3995, 0.8158, 0.813], ["C", "1a", 0.3982, 0.5782, 0.019], ["C", "1a", 0.4046, 0.5342, 0.5737], ["C", "1a", 0.4154, 0.3814, 0.645], ["C", "1a", 0.4134, 0.0126, 0.0794], ["C", "1a", 0.484, 0.8975, 0.2857], ["C", "1a", 0.5059, 0.8913, 0.1615], ["C", "1a", 0.5483, 0.6108, 0.96], ["C", "1a", 0.5507, 0.7304, 0.855], ["C", "1a", 0.6665, 0.2096, 0.4173], ["C", "1a", 0.6972, 0.3335, 0.322], ["C", "1a", 0.7239, 0.198, 0.8918], ["C", "1a", 0.7386, 0.1896, 0.0152], ["C", "1a", 0.7661, 0.6711, 0.5403], ["C", "1a", 0.7961, 0.1014, 0.4781], ["C", "1a", 0.8171, 0.5139, 0.6023], ["C", "1a", 0.8457, 0.106, 0.8231], ["C", "1a", 0.8609, 0.3422, 0.2885], ["C", "1a", 0.8774, 0.0916, 0.0687], ["C", "1a", 0.8635, 0.7324, 0.4386], ["C", "1a", 0.9309, 0.4575, 0.1937], ["C", "1a", 0.9598, 0.1107, 0.4437], ["C", "1a", 0.9643, 0.4198, 0.5603], ["C", "1a", 0.9842, 0.0041, 0.8775], ["H", "1a", -0.0929, 0.4739, 0.8322], ["H", "1a", 0.0073, 0.2974, 0.6075], ["H", "1a", 0.0584, 0.0272, 0.4932], ["H", "1a", 0.0563, 0.7307, 0.2021], ["H", "1a", 0.1081, 0.9251, 0.0427], ["H", "1a", 0.0504, 0.3079, 0.9049], ["H", "1a", 0.1323, 0.6386, 0.0225], ["H", "1a", 0.1141, 0.8377, 0.2955], ["H", "1a", 0.2394, 0.6491, 0.2757], ["H", "1a", 0.23, 0.2343, 0.0558], ["H", "1a", 0.2634, 0.7771, 0.5451], ["H", "1a", 0.2988, 0.2315, 0.7921], ["H", "1a", 0.3575, 0.0284, 0.4246], ["H", "1a", 0.3975, 0.4842, 0.1008], ["H", "1a", 0.4309, 0.0094, -0.0178], ["H", "1a", 0.497, 0.5564, 0.4973], ["H", "1a", 0.5164, 0.2838, 0.6251], ["H", "1a", 0.5563, 0.804, 0.3503], ["H", "1a", 0.5418, 0.196, 0.4468], ["H", "1a", 0.596, 0.7939, 0.1291], ["H", "1a", 0.5975, 0.4204, 0.2757], ["H", "1a", 0.6159, 0.2754, 0.8496], ["H", "1a", 0.6634, 0.5443, 0.9972], ["H", "1a", 0.6658, 0.7575, 0.8083], ["H", "1a", 0.6412, 0.258, 0.0696], ["H", "1a", 0.6511, 0.7466, 0.5716], ["H", "1a", 0.7421, 0.465, 0.6822], ["H", "1a", 0.7675, 0.0079, 0.5536], ["H", "1a", 0.8328, 0.1121, 0.7273], ["H", "1a", 0.8236, 0.8549, 0.3906], ["H", "1a", 0.8905, 0.085, 0.1645], ["H", "1a", 1.0179, 0.4979, 0.9428], ["O", "1a", 0.0997, 0.4108, 0.1916], ["O", "1a", 0.1966, 0.9937, 0.703], ["O", "1a", 0.4581, 0.003, 0.626], ["O", "1a", 0.8653, 0.5756, 0.1242], ["S", "1a", -0.0038, 0.7889, 0.7397], ["S", "1a", 0.2393, 0.349, 0.4025]], "relaxed_in": "r²SCAN+rVV10", "starting_structure": "a measured one from the Crystallography Open Database"}, "values": {"electron_mass_mₑ": 14, "electron_masses_by_direction_mₑ": {"at 27° from a": 7.1, "at 19° from [1−11]": 21, "at 12° from [011]": 41}, "electron_density_of_states_mass_mₑ": 8.6, "effective_density_of_conduction_states_at_300_K_per_cm3": 6.3e+20, "conduction_bottom_at": "zone-boundary point k = (0, 0.5, 0.5)", "distance_to_the_next_conduction_band_eV": 0.0, "hole_mass_mₑ": 32, "hole_masses_by_direction_mₑ": {"at 18° from b": 20, "at 28° from the normal to the bc plane": 35, "at 10° from [1−11]": "over 50"}, "hole_density_of_states_mass_mₑ": 11, "effective_density_of_valence_states_at_300_K_per_cm3": 8.7e+20, "valence_top_at": "zone-boundary point k = (0, 0.5, 0.5)", "distance_to_the_next_valence_band_eV": 0.02}, "ground_state": {"method": "r²SCAN+rVV10", "program": "dft", "energy_above_hull_meV_per_atom": 179, "magnetic_order": "none"}, "notes_on_the_results": {"notes": ["Holes, whose edge lies at the zone-boundary point k = (0, 0.5, 0.5): 19.5 mₑ at 18° from b, 34.6 at 28° from the normal to the bc plane and 81 at 10° from [1−11], with a harmonic mean of 32.4. Their density-of-states mass, with all bands and valleys, is 10.7 mₑ. At the edge's own wavevector, the next band lies 0.11 eV lower. Among the states within 0.1 eV of the edge, that vertical distance falls to about 0.02 eV.", "The remaining notes are on the crystal's structure and ground state.", "Its volume ends 8% smaller than in the measured structure from which it began. The calculation leaves out thermal and zero-point expansion."], "on_the_method": {"known_error": "We have no test on crystals of molecules or on bands as narrow as its electrons' and holes', whose masses depend strongly on the functional, and whose real carriers often hop as small polarons."}}, "run_times": {"this_property": ["r²SCAN+rVV10 single point with band energies, 4 runs (80 atoms, 18 k-points): from 39 s (bands at 38 k-points) to 3.7 min (bands at 320 k-points) on 16 vCPUs, summing to 11 min.", "BoltzTraP2, band interpolation and Boltzmann transport (80 atoms, 6 bands, 180 irreducible k-points): 3 s on 4 vCPUs (AMD EPYC).", "Together these used 3.0 vCPU-hours."]}}